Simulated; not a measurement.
{"formula": "SrTiSi3O9", "space_group": "P-6c2", "property": "second-order optical susceptibility", "method": {"name": "r²SCAN perturbation theory to third order, for the electrons at low frequency with the ions held", "program": "The DFT code, with our own scripts for the figures over directions", "known_error": "In our tests on 17 crystals with gaps over 1.5 eV in r²SCAN, a main entry was typically 15% from the one measured with infrared light and at worst 3 times it, in NaNO₂, and small entries were far rougher."}, "notes": ["The response has local fields but no excitons, and keeps r²SCAN's own gap, which is about 3.7 eV on its k-mesh, though a mesh can miss the band edges.", "d is half of χ⁽²⁾, in Voigt's notation with x along a and z along c. Symmetry, and Kleinman's at low frequency, gives the entries that aren't listed, and all change sign in the inverted crystal.", "A powder's d is Kurtz and Perry's root mean square over orientations, which ignores phase matching. The largest d is a size, without its sign.", "Miller's ratio is the powder's d over the cube of the mean linear susceptibility.", "A direction in square brackets is a lattice vector's.", "The remaining notes are on the crystal's structure and ground state.", "In a wide-gap oxide of Ti, V, Nb, Ta, Mo or W, the gap in r²SCAN is typically 0 to 15% below the measured edge of absorption, by our tests."], "values": {"powder_d_pm_per_V": 0.56, "largest_d_with_pump_and_harmonic_polarised_alike_pm_per_V": 0.81, "light_polarised_for_that_d": "along [1 −1 0]", "d_pm_per_V": {"d22": 0.81}, "refractive_indices_for_light_polarised": {"across c": 1.736, "along c": 1.801}, "miller_ratio_pm_per_V": 0.061}, "structure": {"cell": {"a": 6.515, "c": 9.82}, "sites": [["Sr", "2a", 0, 0, 0], ["Ti", "2c", "1/3", "2/3", 0], ["Si", "6k", 0.4383, 0.0429, 0.25], ["O", "6k", 0.4104, 0.2791, 0.25], ["O", "12l", 0.0978, 0.4086, 0.1124]], "relaxed_in": "r²SCAN", "starting_structure": "a guess, made by putting other elements into a known structure and scaling its cell"}, "ground_state": {"method": "r²SCAN", "program": "dft", "energy_above_hull_meV_per_atom": 8, "magnetic_order": "none"}, "run_times": {"this_property": ["r²SCAN DFPT Raman tensors and χ⁽²⁾ with their ground state (28 atoms, 18 k-points, further k-points of its own for the field's response): 88 s on 16 vCPUs (Intel Xeon)."]}}